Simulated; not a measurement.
{"formula": "MgMnInS4", "space_group": "Imma", "property": "magnetic moments under pressure", "method": {"name": "r²SCAN, from cells of slightly less and more volume with the shape and atoms relaxed, at 0 K", "program": "dft", "known_error": "In our tests of r²SCAN on three strongly magnetic metals, the net moment's fall with pressure was within 12% of the measured one in two of them, but three times too small in YFe₂, and in 29 crystals whose d ln m/d ln V was 1 or more, another meta-GGA found no magnetic order in half, and typically differed by a factor of two in the rest."}, "notes": ["The remaining notes are on the crystal's structure and ground state.", "Without a U, r²SCAN can turn an insulating sulfide or selenide with moments into a metal, as r²SCAN did GaV₄S₈ in our tests, though most such metals had no gap in HSE06 either.", "r²SCAN can give a metal moments that are too large, or that the real one lacks, and can choose the wrong order."], "caution": "Some of these results are doubtful; see the notes after them.", "structure": {"cell": {"a": 7.479, "b": 7.602, "c": 10.345}, "sites": [["Mg", "4e", 0, 0.25, 0.626], ["Mn", "4c", 0.25, 0.25, 0.25], ["In", "4a", 0, 0, 0], ["S", "8h", 0, 0.026, 0.2502], ["S", "8i", 0.2386, 0.25, 0.0163]], "relaxed_in": "r²SCAN", "starting_structure": "a calculated one from the Materials Project"}, "values": {"log_moment_slope_with_log_volume": 0.38, "hydrostatic_bulk_modulus_GPa": 72.7}, "ground_state": {"method": "r²SCAN", "program": "dft", "energy_above_hull_meV_per_atom": 52, "magnetic_order": "ferromagnetic"}, "notes_on_the_results": {"notes": ["With 2% less and more volume (steps of 0.02 in ln V), and the shape and atoms relaxed, in the same magnetic order, the pressure changes by +1.52 and −1.39 GPa, which is a bulk modulus of 72.7 GPa. Each 1% of volume changes a by 0.37%, b by 0.30% and c by 0.32%.", "The integral of the spin density's size, which is 0.65 μB per atom, changes by −0.75% when squeezed and by +0.78% when stretched, so d ln m/d ln V is 0.38. The net moment doesn't change.", "In this method a strain lowers the structure's energy, so it is mechanically unstable, and these results are for it with its symmetry kept."]}, "run_times": {"this_property": ["r²SCAN relaxation in a fixed cell, 6 runs (14 atoms, 300 k-points, spin-polarised): from 31 s (2 steps) to 39 s (4 steps) on 16 vCPUs (AMD EPYC), summing to 3.4 min."]}}